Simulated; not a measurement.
{"formula": "EuZr(AsO4)2", "space_group": "C2/m", "property": "magnetic ground state among collinear orders", "method": {"name": "r²SCAN", "program": "dft", "known_error": "On compounds whose moments are Eu's in our tests, it told rightly whether a magnet has a net moment or is an antiferromagnet in 40 of 65, gave a net moment to 25 of the 51 antiferromagnets, and gave moments to all 6 that have no magnetic order. Its competing phases and elements may have used any of our builds. Put on one zero, their energies agreed within 0.13 meV per atom in nine of ten, but about one magnetic run in fifty ended in another state."}, "notes": ["The moments are spins alone, and a site's is that within a sphere whose radius is about 0.4 of its atom's shortest bond.", "r²SCAN can make the volume of a compound of divalent Eu 5% too small.", "Going by its formulas, the lowest mixture of competing phases holds more trivalent Eu than the crystal does. r²SCAN binds that ion too weakly, and so puts the crystal too low against that mixture, by up to about 50 meV per atom.", "r²SCAN can choose the wrong magnetic order in a metal."], "caution": "Some of these results are doubtful; see the notes after them.", "structure": {"cell": {"a": 8.436, "b": 5.63, "c": 7.51, "beta": 92.01}, "sites": [["Eu", "2a", 0, 0, 0], ["Zr", "2c", 0, 0, 0.5], ["As", "4i", 0.3667, 0, 0.7304], ["O", "4i", 0.2389, 0, 0.5532], ["O", "4i", 0.2905, 0, 0.9301], ["O", "8j", 0.0197, 0.251, 0.291]], "relaxed_in": "r²SCAN", "starting_structure": "a guess, made by putting other elements into another crystal's structure, and relaxing or resizing it with learned potentials"}, "values": {"magnetic_order": "antiferromagnetic", "kind_of_order_is_decided_in_this_method": false, "net_moment_μB_per_formula_unit": 0.0, "site_moments_μB": {"Eu": [6.73, -6.73]}, "list_of_orders": [{"order": "the ground state's order (spins opposed in half of the Eu–Eu pairs at 5.07 Å and none at 7.51 Å)", "energy_meV_per_magnetic_atom": -1.0}, {"order": "spins opposed in half of the Eu–Eu pairs at 5.07 Å and all at 7.51 Å", "energy_meV_per_magnetic_atom": -0.8}, {"order": "spins opposed in all of the Eu–Eu pairs at 5.07 Å and none at 7.51 Å", "energy_meV_per_magnetic_atom": -0.5}, {"order": "spins opposed in all of the Eu–Eu pairs at 5.07 Å and all at 7.51 Å", "energy_meV_per_magnetic_atom": -0.3}, {"order": "parallel spins", "energy_meV_per_magnetic_atom": 0}]}, "ground_state": {"method": "r²SCAN", "program": "dft", "energy_above_hull_meV_per_atom": 75}, "notes_on_the_results": {"notes": ["By their coarse meshes of k-points, the list's energies can be several meV off.", "The magnetic order is undecided, since the lowest states are too close to rank with confidence. One of them has a net moment of 7.0 μB per formula unit, and the values are for another. Spins are opposed in half of the Eu–Eu pairs at 5.07 Å and in all at 5.63 Å. The spins form alternating (110) layers, 4.7 Å apart.", "This is the lowest state found from six collinear starts. The list's distances and energies, per Eu, are from rougher runs with fewer k-points, on the structure relaxed from parallel spins. With the full k-points, and relaxed only where that promised a gain, this state lies 0.7 meV per Eu below parallel spins. Relaxing this order promised next to no gain, so its structure is the one to which the parallel start relaxed. The list leaves out further states, from +0.1 up.", "r²SCAN puts europium's filled 4f states too high, which often closes a gap. In that functional the crystal's electrons nearly fill whole bands, so the real one may well be a semiconductor."]}}